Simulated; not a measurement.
{"formula": "C15H15ClN2O3", "space_group": "P-1", "property": "refractive index and optical absorption", "method": {"name": "r²SCAN+rVV10 by independent particles, moved to HSE06's gap, without excitons, local fields, phonons or spin–orbit coupling", "program": "dft", "known_error": "In our tests on three crystals of molecules or rare-gas atoms the refractive index was 6 to 9% too high, partly because their relaxed cells are denser than the measured ones."}, "notes": ["Local fields, which are strong in a molecule or a molecular ion, would lower the index most along its bonds, and can halve the birefringence, though they hardly changed a carbonate's.", "The onsets rest on HSE06's gap, which is too narrow in such crystals, and leave out excitons, which lower a real edge and so take back much of that error, or reverse it. In our two tests, that gap lay 0.3 and 0.4 eV above the measured edge of absorption.", "Coordinates of k are in the reciprocal axes of the conventional cell.", "The remaining notes are on the crystal's structure and ground state.", "In a crystal of molecules, the gap in r²SCAN+rVV10 was typically 35 to 45% narrower than by G₀W₀ in our tests."], "values": {"refractive_index_at_long_wavelengths": 1.73, "electronic_permittivity": 3.0, "refractive_index_at_589_nm": 1.78, "refractive_index_at_589_nm_by_polarisation": {"at 21° from b": 1.63, "at 39° from c": 1.75, "at 46° from a": 1.94}, "birefringence_at_long_wavelengths": 0.25, "birefringence_at_589_nm": 0.31, "abbe_number": 20, "onset_of_direct_absorption_at_1_per_μm_eV": 3.97, "onset_above_band_gap_eV": 0.13, "onset_of_direct_absorption_at_10_per_μm_eV": 4.05, "direct_absorption_at_589_nm_per_μm": 0, "efficiency_of_an_ideal_solar_cell_0.5_μm_thick_by_direct_absorption_percent": 0.0}, "structure": {"cell": {"a": 6.131, "b": 10.46, "c": 11.977, "alpha": 106.09, "beta": 98.75, "gamma": 106.2}, "sites": [["C", "2i", 0.0031, 0.3235, -0.0078], ["C", "2i", 0.0139, 0.9549, 0.8148], ["C", "2i", 0.0172, 0.8747, 0.597], ["C", "2i", 0.0864, 1.0016, 0.7119], ["C", "2i", 0.0671, 0.4908, 0.2304], ["C", "2i", 0.1497, 0.6101, 0.8323], ["C", "2i", 0.1787, 0.6928, 0.9502], ["C", "2i", 0.2186, 0.4234, 0.0558], ["C", "2i", 0.2479, 0.1291, 0.218], ["C", "2i", 0.2472, 0.2082, 0.4367], ["C", "2i", 0.2533, 0.5074, 0.175], ["C", "2i", 0.3063, 0.3341, 0.5505], ["C", "2i", 0.3184, 0.2553, 0.3334], ["C", "2i", 0.4887, 0.6073, 0.2369], ["C", "2i", 0.5104, 0.1902, 0.5898], ["H", "2i", 0.0044, 0.0783, 0.6973], ["H", "2i", 0.0254, 0.7398, 0.1006], ["H", "2i", 0.0577, 0.0465, 0.896], ["H", "2i", 0.0644, 0.9068, 0.5219], ["H", "2i", 0.1141, 0.8889, 0.836], ["H", "2i", 0.1086, 0.8015, 0.6095], ["H", "2i", 0.0888, 0.5547, 0.3223], ["H", "2i", 0.2942, 0.624, 0.7898], ["H", "2i", 0.2757, 0.0558, 0.7345], ["H", "2i", 0.2292, 0.3294, 0.3214], ["H", "2i", 0.294, 0.1664, 0.1452], ["H", "2i", 0.3616, 0.4357, 0.0126], ["H", "2i", 0.3489, 0.0595, 0.2281], ["H", "2i", 0.3795, 0.03, 0.4245], ["H", "2i", 0.507, 0.3132, 0.3592], ["O", "2i", 0.228, 0.4299, 0.5657], ["O", "2i", 0.3469, 0.3715, 0.8078], ["O", "2i", 0.363, 0.852, 0.3504], ["N", "2i", 0.3881, 0.1292, 0.4749], ["N", "2i", 0.4682, 0.3181, 0.6355], ["Cl", "2i", 0.4468, 0.8207, 0.0284]], "relaxed_in": "r²SCAN+rVV10", "starting_structure": "a measured one from the Crystallography Open Database"}, "ground_state": {"method": "r²SCAN+rVV10", "program": "dft", "energy_above_hull_meV_per_atom": 203, "magnetic_order": "none"}, "notes_on_the_results": {"notes": ["Every transition is moved up by 0.79 eV, which makes the least direct gap 3.97 eV, as in HSE06. The band gap in HSE06 is 3.84 eV, and without phonons nothing is absorbed between the two.", "The transition across r²SCAN+rVV10's least direct gap, at the zone-boundary point k = (0.5, 0, −0.5), is forbidden or nearly so: its Kane energy 2|p|²/m is under 0.01 eV. The first transition at that point whose mean Kane energy is 1 eV or more lies 0.10 eV higher. But absorption is strong just above that gap, so the transition across the least direct gap doesn't describe the edge.", "Some polarisation reaches 1 per μm at 3.97 eV, and at 4.51 eV all of them do, a spread of 0.55 eV. The first polarisation lies at 42° from a and the last at 29° from b, 86° apart.", "Up to 11 eV, the mean ε₂, smoothed by 0.1 eV, has 5 peaks, of which the lowest in energy and the most prominent are 3.1 at 4.2 eV, 2.3 at 6.1 eV, 1.9 at 7.2 eV and 2.3 at 10.3 eV.", "The remaining notes are on the crystal's structure and ground state.", "Its volume ends 7% smaller than in the measured structure from which it began. The calculation leaves out thermal and zero-point expansion."]}, "run_times": {"this_property": ["HSE06 single point with band energies (72 atoms, 12 k-points, bands at 6 k-points): 82 s on 32 vCPUs (Intel Xeon).", "r²SCAN+rVV10 single point with independent-particle optics (72 atoms, 30 k-points, 279 bands, k·p interpolation between the k-points): 88 s on 16 vCPUs (Intel Xeon).", "r²SCAN+rVV10 single point with independent-particle optics (72 atoms, 30 k-points, 1 k-point for the optics, 100 empty bands): 55 s on 16 vCPUs (Intel Xeon).", "Together these used 82 vCPU-minutes."]}}